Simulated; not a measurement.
{"formula": "MgFe2P2", "space_group": "I4/mmm", "property": "magnetocrystalline anisotropy and orbital moments", "method": {"name": "r²SCAN with spin–orbit coupling, in the projected form, by second variation, summed by tetrahedra", "program": "dft", "known_error": "On 20 ferromagnetic metals in our tests, given their measured structures and orders, it had the measured easy direction for 16 and the anisotropy constant within a factor of two for 10, but another order can reverse its sign. r²SCAN has no unique form for spins that can tilt. On 60 random magnets with small cells, in the DFT code but with smearing, older PAW data and coarser k-meshes, the spin–orbit part in its multicollinear form, which we trust less, differed from the projected form's by a median of 21%, and had the other sign for 6. In the projected form, second variation came within 10% of self-consistent runs for 56 of the 58 of those that had both."}, "notes": ["In the calculated order, spins are opposed in half of the Fe–Fe pairs at 2.67 Å and in all at 3.78 Å. The real crystal's pattern can be another.", "The anisotropy is for 0 K, and includes the dipolar energy. We haven't tested the orbital moments against measurements.", "The remaining notes are on the crystal's structure and ground state.", "r²SCAN puts the magnetic metals Cr, Fe and Co too low in energy beside many of their compounds, so one that has been made can seem unstable, most of all where that element is among its competing phases.", "In square sheets of Fe in tetrahedra, r²SCAN gives moments that are too large, and often a gap. Real crystals with such sheets are mostly metals, with smaller moments or, as in FeSe and LiFeAs, no magnetic order.", "r²SCAN can give a metal moments that are too large, or that the real one lacks, and can choose the wrong order."], "caution": "The crystal's structure or ground state is in some doubt; see the notes after the results.", "values": {"anisotropy_constant_MJ_per_m3": 0.49, "anisotropy_energy_meV_per_magnetic_atom": 0.098, "easy_axis": "[1 −1 0]", "hard_axis": "[110]", "direction_is_clear_of_the_k_point_error": true, "orbital_moments_μB": {"spins along [1 −1 0]": {"Fe": 0.035}, "spins along c": {"Fe": 0.015}}}, "structure": {"cell": {"a": 3.775, "c": 9.051}, "sites": [["Mg", "2a", 0, 0, 0], ["Fe", "4d", 0, 0.5, 0.25], ["P", "4e", 0, 0, 0.3754]], "relaxed_in": "r²SCAN", "starting_structure": "a calculated one from the Alexandria database"}, "ground_state": {"method": "r²SCAN", "program": "dft", "energy_above_hull_meV_per_atom": 76, "magnetic_order": "antiferromagnetic"}, "notes_on_the_results": {"notes": ["Spin–orbit coupling is added to the collinear state by second variation. In r²SCAN the spin moments within atomic spheres are Fe ±1.06 μB.", "The easiest direction is [1 −1 0]. Spins along c cost 0.098 meV per magnetic atom more, and along [110], the hardest, 0.135. The barrier between the first two is K = 0.49 MJ/m³, to within about 0.01 from the k-points and how they are summed. The order has less symmetry than the crystal, and this is for the domain whose spins are reversed by the shortest step along [1 −1 1] and kept by that along [111].", "In meV per magnetic atom, the energy along c less that along [1 −1 0] is made of +0.089 from spin–orbit coupling in second variation with smearing, +0.002 from removing the smearing and +0.007 from the dipolar fields between the atoms (without a sample's shape). Half the change in each element's spin–orbit energy is Mg +0.000, Fe +0.084, P +0.001. That splits what two elements cause together equally between them, and would add up to the first part if second order were exact.", "Orbital moments are means over a site's atoms, projected on orthogonalised (Löwdin) atomic orbitals, in second variation, and positive where parallel to the atom's spin.", "The dipolar part is summed over the spin density of the run without spin–orbit coupling. It leaves out each atom's field on itself, taking an atom to be all the points that lie nearest to it. With touching spheres as the atoms, it would be +0.006 meV per magnetic atom, in place of +0.007.", "In its projected form, r²SCAN sees the spin density only along the direction that is being tested, so a tilt of the spins away from that direction has no exchange field.", "The finest k-mesh has 2,304 points. The directions' energies are summed on it by tetrahedra, which have no smearing but converge more slowly with the k-mesh. The density, the spin and orbital moments and the elements' shares have a Gaussian smearing of 0.1 eV. The PAW data and the cutoff, of 561 eV, are the defaults of the DFT code.", "The remaining notes are on the crystal's structure and ground state.", "In its magnetic order, a distortion strains the crystal by up to 1.3%, which is averaged out in the structure that is given."]}, "run_times": {"this_property": ["r²SCAN single point (10 atoms, 288 k-points, spin-polarised): 29 s on 4 vCPUs (Intel Xeon).", "NumPy and SciPy, dipolar sum over the spin density: 6 s on 4 vCPUs (Intel Xeon).", "r²SCAN single point with force-theorem magnetic anisotropy, continued from the converged state (10 atoms, 288 k-points, 2,304-point k-mesh for the non-self-consistent bands, spin-polarised): 5.2 min on 4 vCPUs (Intel Xeon).", "Together these used 23 vCPU-minutes."]}}